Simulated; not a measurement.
{"property": "XPS core-level shifts at a defect", "host": "monoclinic ZrO₂", "formula": "ZrO2", "space_group": "P2_1/c", "defect": "Mg on a site of Zr next to a vacancy of O", "symbol": "Mg_Zr–v_O(-2)", "charge": -2, "series": ["Core-level shifts of Mg in monoclinic ZrO₂", "Core-level shifts of the host's atoms around a guest on a site of Zr next to a vacancy of O in monoclinic ZrO₂"], "method": "Every value is calculated by DFT, and not measured, in the plane-wave PAW program VASP 6.6.1. The cell has 144 sites, on a lattice from r²SCAN in our DFT code, with one mean-value k-point, a cutoff of 410 eV and the PAW files Mg_GW, O and Zr_sv. The start is the lowest state of this charge in an earlier search of many sites, shapes and spins, in r²SCAN and HSE06. Its relaxation is in the meta-GGA r²SCAN, as a closed shell. That state's bonds, charges and core levels are used to choose at most three atoms, within 5.5 Å of the defect. On that structure, r²SCAN, the screened hybrid HSE06 and the GGA PBEsol give each one's binding energy as the difference of two total energies (ΔSCF), without and with a whole core hole. Its electron leaves the cell, the valence electrons relax, and the atoms and the other core electrons are held. The hole has no spin, and there is no spin–orbit coupling. Such an energy holds a constant of the PAW file, so only its shift is given, from a reference in the same supercell. Our own code aligns each cell with the perfect one by its far atoms' core levels, and takes out the potential of a charged defect's images, as Kumagai and Oba's point charges (Phys. Rev. B 89, 195205) in the crystal's calculated static permittivity. Bader charges are from critic2, with the smooth valence density summed in the whole density's basins, so they can differ from all-electron ones. The warm-ups start from neutral atoms' density, which in a charged cell draws a harmless warning from VASP's mixer (BRMIX).", "definitions": "A positive shift is to a higher binding energy. It's that between two peaks of one sample, with one Fermi level, in the limit of few defects. A defect that moves the Fermi level also moves all the peaks together, which isn't counted. A charged defect's own potential is counted, with no screening by free carriers or by a nearby defect of the other sign. The initial-state part is from the Kohn–Sham core level in the ground state, and the screening part is the rest, which is negative where the electrons screen the hole better than at the reference. The final state is the one that an SCF with a closed shell reached, and there are no satellites, widths or intensities. Few atoms lie beside a dilute defect, so a shift doesn't show that its peak could be seen. A small v is a vacancy.", "lab_check": "This method missed its lab check, whose mark was a mean miss of 25%. On 36 shifts of a host's atom with one or two known bonds changed, r²SCAN's mean miss was 0.63 eV, or 56% of the measured shifts' mean size (59% in HSE06 and 52% in PBEsol). Of the 34 that were measured at 0.3 eV or more, it gave 33 the right sign and 1 almost no shift, but it gave the smaller shift of Si–H in silicon the wrong sign. All are lines of O, C, Si, Ge or As, so no metal's line was checked, and none was measured at a lone defect in a bulk crystal. They are of the same bond at a surface, at an interface or in a film, where its strain, screening and charge differ. Our shift was too large in 13 of the 14 where our defect was charged (mostly O–H), and too small in 15 of the 22 where it was neutral. On 6 shifts between two forms of a guest, mostly in heavily doped or implanted samples, r²SCAN's mean miss was 2.55 eV (89%), with every sign right. Most of that miss is from two shifts in SiO₂ between forms of opposite charge, which it made about 2.5 times too large.", "known_error": "In our tests in r²SCAN, a cell about twice as large moved 35 shifts at 16 charged defects by a mean 0.02 eV (1.5% of their mean size) and at most 0.08, and 12 shifts at 6 neutral ones by a mean 0.04 eV (6%) and at most 0.15, at a deep defect in silicon. A cutoff of 600 eV with harder PAW files for the light elements moved 20 shifts by a mean 0.01 eV (0.7%). Like atoms' core levels in the perfect cells differ by up to 0.04 eV, and mostly by under 0.01, so a shift of under 0.1 eV means little. Searching 61 defects again, with three times the random moves, found a lower state at 7 of their 183 stable charges (4%).", "notes": ["Any electrons in the empty site are counted in its neighbours' Bader charges, and can be shared out unevenly among like atoms, so only their sum is reliable.", "In our test on one pair of gas molecules, the frozen core of this PAW file for Mg made the Mg 2p shift 13% larger than all-electron ΔSCF's in PySCF."], "lines": [{"line": "Mg 2p", "atom": "Mg1", "which": "the defect's own Mg", "neighbours_in_r²SCAN": "6 O at 2.02 to 2.43 Å", "Bader_charge_in_r²SCAN_e": 1.7, "against": "the line of Mg_Zr(-2) in the same crystal", "shift_eV": {"r²SCAN": -0.17, "HSE06": -0.17, "PBEsol": -0.17}, "agreement_between_methods": "The three methods agree on the sign. They span 0.00 eV, or 0% of their mean size.", "parts_in_r²SCAN_eV": {"initial_state": 0.02, "screening": -0.19}, "alignment_and_images_included_in_r²SCAN_eV": -0.03, "reference_sites_in_r²SCAN": [{"neighbours": "7 O at 2.02 to 2.52 Å", "Bader_charge_e": 1.71}]}, {"line": "O 1s", "atom": "O2", "which": "the O whose bonds the defect changes most, or one of several such, which is on or near a site of its own, 2.0 Å from the nearest part of the defect", "neighbours_in_r²SCAN": "2 Zr at 2.00 to 2.09 Å and 1 Mg at 2.02 Å", "Bader_charge_in_r²SCAN_e": -1.33, "against": "the line of O on the same kind of site in the perfect crystal", "shift_eV": {"r²SCAN": -0.76, "HSE06": -0.81, "PBEsol": -0.74}, "shift_from_the_mean_line_of_all_its_sites_eV": {"r²SCAN": -0.99, "HSE06": -1.06, "PBEsol": -0.97}, "agreement_between_methods": "The three methods agree on the sign. They span 0.07 eV, or 9% of their mean size.", "parts_in_r²SCAN_eV": {"initial_state": -0.85, "screening": 0.09}, "alignment_and_images_included_in_r²SCAN_eV": -0.44, "reference_sites_in_r²SCAN": [{"share": 0.5, "neighbours": "4 Zr at 2.15 to 2.27 Å", "Bader_charge_e": -1.36, "shift_from_the_mean_eV": 0.22}, {"is_this_atom's": true, "share": 0.5, "neighbours": "3 Zr at 2.05 to 2.16 Å", "Bader_charge_e": -1.3, "shift_from_the_mean_eV": -0.22}]}, {"line": "Zr 3d", "atom": "Zr4", "which": "the Zr whose bonds the defect changes most, or one of several such, which is on or near a site of its own, 2.1 Å from the nearest part of the defect", "neighbours_in_r²SCAN": "6 O at 2.09 to 2.22 Å", "Bader_charge_in_r²SCAN_e": 2.11, "against": "the line of Zr in the perfect crystal", "shift_eV": {"r²SCAN": -1.43, "HSE06": -1.57, "PBEsol": -1.27}, "agreement_between_methods": "The three methods agree on the sign. They span 0.30 eV, or 21% of their mean size.", "parts_in_r²SCAN_eV": {"initial_state": -0.85, "screening": -0.58}, "alignment_and_images_included_in_r²SCAN_eV": -0.44, "reference_sites_in_r²SCAN": [{"neighbours": "7 O at 2.05 to 2.27 Å", "Bader_charge_e": 2.66}]}], "structure_in_r²SCAN": {"shape": "One Mg lies on a 7-fold site of Zr, with 6 O at 2.02 to 2.43 Å. A 4-fold site of O is empty, 2.32 Å from the Mg. The empty site of O is of kind 1 of 2, which has 4 Zr at 2.15 to 2.27 Å in the perfect crystal.", "largest_force_eV_per_Å": 0.03, "triplet_above_the_closed_shell_at_this_structure_and_k_point_eV": 1.08, "nearest_and_most_shifted_atoms": {"columns": "atom, x, y and z (Å from the defect's middle), Bader charge (e), and initial-state shift (eV; Mg 2p, O 1s and Zr 3d) from its own site in the perfect crystal, or for one of the defect's own atoms from its reference", "rows": ["Mg1 -0.596 -0.786 0.609 +1.70 +0.02", "O2 -1.684 -2.308 1.364 -1.33 -0.85", "O3 -2.241 0.358 0.297 -1.33 -0.81", "Zr4 2.130 -0.332 -1.574 +2.11 -0.85", "Zr5 -0.034 2.284 -2.007 +2.30 -0.66", "O6 -1.283 -1.462 -1.324 -1.32 -0.74", "O7 0.191 0.714 1.979 -1.40 -0.69", "Zr8 1.715 1.795 1.007 +2.35 -0.90", "O9 1.088 -1.853 -0.392 -1.40 -0.74", "O10 0.714 -1.897 2.329 -1.36 -0.76", "O11 1.031 3.281 -0.374 -1.38 -0.14", "O12 2.926 0.319 0.309 -1.32 -0.28", "O13 1.012 0.702 -3.195 -1.38 -0.15", "O14 -1.766 1.183 -2.313 -1.31 -0.35", "Zr15 -2.933 -0.332 -1.557 +2.65 -0.50", "O16 3.383 1.152 -2.336 -1.31 -0.33"]}, "references": {"Mg_Zr(-2)": "One Mg lies on a 7-fold site of Zr, with 7 O at 2.02 to 2.52 Å."}, "primitive_cell_Å": ["5.1534 0.0000 -0.0098", "0.0000 5.2249 0.0000", "-0.8617 0.0000 5.2606"], "supercell_matrix": [[-1, -2, -1], [1, -2, 1], [-2, 1, 1]], "nearest_image_Å": 12.5}, "run_times": ["r²SCAN relaxation in VASP, with core levels and a triplet's single point, 2 runs (143 to 144 atoms): 619 to 821 s each on 16 vCPUs (AMD EPYC).", "r²SCAN relaxation of the perfect cell in VASP, with core levels and Bader charges (144 atoms): 405 s on 16 vCPUs (AMD EPYC).", "r²SCAN single point in VASP, and its Bader charges in critic2, 3 runs (143 to 144 atoms): 195 to 312 s each on 16 vCPUs (AMD EPYC, Intel Xeon).", "r²SCAN single points without a core hole and with each, in VASP, from a semilocal warm-up, 4 runs (143 to 144 atoms): 358 to 1,026 s each on 16 vCPUs (AMD EPYC).", "HSE06 single point without a core hole, in VASP, from a semilocal warm-up, 3 runs (143 to 144 atoms): 838 to 1,351 s each on 16 vCPUs (AMD EPYC, Intel Xeon).", "HSE06 single point with a core hole, in VASP, from a semilocal warm-up, 7 runs (143 to 144 atoms): 1,067 to 1,503 s each on 16 vCPUs (AMD EPYC, Intel Xeon).", "PBEsol single points without a core hole and with each, in VASP, from a semilocal warm-up, 4 runs (143 to 144 atoms): 213 to 523 s each on 16 vCPUs (AMD EPYC, Intel Xeon).", "PBEsol single point without a core hole, in VASP, from a semilocal warm-up (144 atoms): 140 s on 16 vCPUs (AMD EPYC)."]}